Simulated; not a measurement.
{"formula": "BaPtZn2", "space_group": "Cmcm", "property": "optical response and colour of a metal", "method": {"name": "r²SCAN", "program": "dft", "known_error": "In our tests on 21 metals, its reflectance near 633 nm missed the measured one by 4 percentage points in the median, but by 19 to 28 in copper, TiN and AuAl₂, and in an earlier test by 38 in VN."}, "notes": ["The spectrum is that of independent particles, without local fields or spin–orbit coupling. The free electrons' damping isn't calculated, but taken as 0.1 eV. The transitions between bands are smeared by 0.1 eV, and their lifetimes, which would smooth peaks and dips, are left out.", "A reflectance is a flat surface's at normal incidence, and the colour is that of its mirror reflection in daylight. They and ε are means over polarisations. The film is free-standing and has that mean ε, and the sunlight is AM1.5G. The sphere is far smaller than the wavelength, and a value for a range is a mean over photon energy. The dip is the lowest clear local minimum from 390 to 750 nm, and its place is only rough.", "The lowest plasmon is taken as the first energy at which ε₁ rises through zero with an ε₂ under 2, or under 5 if that zero is sharp. The strongest peak of energy loss can lie far higher."], "values": {"unscreened_plasma_energy_of_free_electrons_eV": 4.2, "least_unscreened_plasma_energy_over_polarisations_eV": 2.89, "polarisation_of_plasmon_and_onset": "along a", "lowest_plasmon_eV": 6.42, "interband_onset_eV": null, "reflectance_percent": {"450 nm": 43, "550 nm": 56, "633 nm": 61, "650 nm": 60}, "permittivity_at_633_nm": {"ε1": -8.6, "ε2": 16}, "dip_in_reflectance": {"wavelength_nm": 390, "reflectance_percent": 42}, "interband_ε2": {"0.5 eV": 45, "0.75 eV": 42, "1 eV": 29, "1.25 eV": 22, "1.5 eV": 19, "2 eV": 14, "3 eV": 7.6, "5 eV": 3.7}, "plasmonic_quality_−ε1/ε2_at_633_nm": 0.55, "colour_CIELAB": {"L*": 80, "a*": 0, "b*": 12, "C*": 12}, "sunlight_absorbed_by_an_opaque_piece_percent": 40, "daylight_through_a_10_nm_film_percent": 37, "width_of_hyperbolic_range_eV": 0.0, "absorption_of_a_small_sphere_in_water_um2_per_um3": {"400 to 700 nm": 24, "700 to 1350 nm": 6.6}, "mean_interband_ε2_from_800_to_2500_nm": 30}, "structure": {"cell": {"a": 4.223, "b": 11.64, "c": 7.611}, "sites": [["Ba", "4c", 0, 0.0495, 0.25], ["Pt", "4c", 0, 0.7804, 0.25], ["Zn", "8f", 0, 0.3152, 0.061]], "relaxed_in": "r²SCAN", "starting_structure": "a calculated one, made by putting other elements into a structure from the Materials Project or the Crystallography Open Database and relaxing it with the learned potential PET-OMat"}, "ground_state": {"method": "r²SCAN", "program": "dft", "energy_above_hull_meV_per_atom": 0, "magnetic_order": "none"}, "notes_on_the_results": {"notes": ["The free electrons' plasma energy is 4.20 eV (4.9 along a, 2.9 along b and 4.5 along c). The plasmon is given for light polarised along a, where the crystal conducts best. With the transitions between bands, the lowest plasmon lies at 6.42 eV, where that polarisation's ε₁ rises through zero and ε₂, with the free electrons' part, is 1.9. By axis, the lowest plasmons are: 6.42 eV along a, none under 8 eV (a zero at 1.68 eV is too damped) along b and none under 8 eV (a zero at 7.23 eV is too damped) along c.", "For light polarised along a, the ε₂ of the transitions between bands is already over 1 at 0.3 eV, the lowest energy that is looked at, so no onset is given. A clear window, in which it stays under 1 just above the plasmon, is looked for only where the plasmon lies under 5 eV.", "At 633 nm, by axis, ε is −17 + 24i along a, −1.7 + 12i along b and −7.4 + 11i along c. Depending on the polarisation, it reflects 72% along a, 48% along b and 61% along c, a contrast of 23 points by the unrounded values.", "Between 0.5 and 5 eV, a small sphere of it in water absorbs with its most prominent peak at 4.88 eV, where its cross-section for each volume is 121 μm² per μm³ and ε is −2.3 + 2.8i for the polarisation that absorbs most. The sphere's plasmon needs ε₁ near −3.5 and a small ε₂.", "From 2.36 eV to 4.08 eV, ε₁ is negative for one polarisation and positive for another, and that is the widest of several such stretches. But to count as hyperbolic it has to be larger in size than ε₂ in both, and no such range is 0.05 eV wide. Within that stretch it comes nearest at 3.00 eV, where ε is −4.5 + 7.5i along a, 3.5 + 5.8i along b and −2.4 + 9.7i along c."]}, "run_times": {"this_property": ["r²SCAN single point with independent-particle optics (8 atoms, 320 k-points, 73 empty bands): 57 min on 4 vCPUs (AMD EPYC)."]}}